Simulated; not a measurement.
{"material": "amorphous Ge₄₇Te₃₆Se₁₇", "family": "selector and phase-change alloys", "design": {"base": "Ge", "second": "Se", "second_percent": 17, "third": "Te", "third_percent": 36, "fourth": null, "fourth_percent": 0}, "nominal_atomic_percent": {"Ge": 47.0, "Se": 17.0, "Te": 36.0}, "method": "One cell of this glass, which learned potentials quenched from the melt and DFT then relaxed. One cell's values scatter about the glass's. The melts were cooled under a load, which was chosen to bring six trial glasses near their measured densities. So fast a quench leaves more disorder than a real glass has, and the composition may really crystallise or unmix. VASP then calculated the cells in r²SCAN+rVV10 at one k-point, without spin. A cell counts as relaxed if no force is over 0.15 eV/Å. A learned potential proposes how the ions follow a strain or a field, and directions in which it slides are pinned. That can leave one cell's modulus a fifth too high. The moduli are Voigt's averages, an upper bound. Neighbours are counted within 0.4 Å of the sum of their covalent radii but not across four-membered rings, and their means are over the atoms. The mean bond length averages each kind of bond's median. The formation energy is from the elements' crystals and molecules, whose runs had their own cutoff and k-meshes, with no correction. The electrons' responses are plain r²SCAN's. The spectrum is of independent electrons on a finer mesh, with the empty bands raised by HSE06's shift. Tauc's line is fitted where α is 100,000 to 400,000 per cm. The index is at 1550 nm, from that spectrum alone. The index leaves out the defects' absorption, below the Tauc gap or under 0.25 eV in r²SCAN. A nearly gapless cell's index can be a fifth from the others'.", "check_against_measurements": {"summary": "Against measurements on chalcogenide films and glasses, this method's mean error, and its root-mean-square error in a change, were: density 3% low and 4% (32 cases, and 1 with no value); Young's modulus 14% low and 20% (32 cases); index 7% high and 11% (18 cases); dielectric constant κ 4% high and 24% (8 cases, and 2 with no value); Tauc gap 22% low and 29% (27 cases). Over amorphous materials of all sorts, they were 1% high and 2% for 50 bond lengths, and 1% high and 13% for 53 coordination numbers. Between like materials the Tauc gap did no better than predicting no change. There were too few cases to judge dielectric constant κ. No formation energy or thermal conductivity was compared.", "properties": {"density": {"bar": "met", "least_change_taken_as_resolved": "10%"}, "Young's modulus": {"bar": "missed, with an error in a change of 20%, against a bar of 13% and 44% for predicting no change", "least_change_taken_as_resolved": "22%"}, "refractive index": {"bar": "missed, with an error in a change of 11%, against a bar of 3.5% and 22% for predicting no change", "least_change_taken_as_resolved": "13%"}, "mean bond length": {"bar": "missed, with an error in a change of 2.7% among films, against a bar of 2% and 22% for predicting no change", "least_change_taken_as_resolved": "4%"}, "mean coordination number": {"bar": "missed, with an error in a change of 13% (15% among films), against a bar of 10% and 69% for predicting no change", "least_change_taken_as_resolved": "17%"}}, "failed": {"Tauc gap, between like materials": "an error in a change of 29%, against a bar of 9% and 24% for predicting no change"}}, "atoms_in_the_cell": {"Ge": 47, "Se": 17, "Te": 36}, "density_g_per_cm3": 5.22, "youngs_modulus_gpa": 29.749, "mean_coordination": 3.0, "mean_bond_length_angstrom": 2.651, "formation_energy_ev_per_atom": -0.009, "refractive_index": 4.583, "bulk_modulus_gpa": 19.423, "shear_modulus_gpa": 11.95, "hse06_gap_between_levels_at_gamma_ev": 0.525, "failures": ["It gave no response to a field. Its gap in r²SCAN is under 0.25 eV, which is too narrow for a finite field."], "structure_from_the_learned_potential": {"cubic_cell_side_angstrom": 14.337, "positions_angstrom": {"Ge": [[2.746, 1.858, 10.192], [9.622, 1.834, 1.688], [1.623, 5.675, 2.578], [13.203, 13.424, 5.974], [12.433, 6.11, 6.375], [7.821, 11.664, 11.306], [2.757, 0.335, 4.711], [12.184, 9.567, 11.063], [10.266, 4.164, 9.589], [9.893, 1.704, 10.003], [2.93, 12.215, 11.674], [5.98, 1.332, 0.419], [11.747, 5.304, 11.244], [1.974, 10.018, 14.171], [6.868, 3.37, 9.133], [2.937, 3.36, 2.059], [11.878, 1.742, 11.636], [8.53, 5.261, 6.265], [6.355, 10.098, 8.203], [10.624, 9.014, 0.068], [14.303, 2.653, 4.663], [5.687, 12.488, 5.476], [3.668, 1.954, 6.527], [10.935, 5.963, 2.523], [10.16, 11.072, 8.969], [12.7, 10.115, 3.622], [9.801, 1.953, 5.788], [13.833, 10.185, 0.246], [0.149, 8.248, 3.381], [3.797, 8.175, 5.799], [1.298, 9.085, 9.407], [4.264, 8.58, 13.754], [0.576, 6.422, 6.52], [7.977, 8.389, 3.962], [13.482, 2.682, 0.467], [6.94, 5.045, 2.421], [5.907, 0.873, 2.82], [0.756, 2.26, 11.781], [8.074, 12.36, 1.009], [13.525, 6.459, 9.975], [8.293, 11.883, 5.387], [4.237, 8.435, 3.194], [11.058, 12.949, 2.566], [3.598, 8.469, 10.321], [3.021, 13.169, 8.165], [6.728, 8.76, 0.358], [10.25, 0.479, 7.856]], "Se": [[0.856, 3.938, 13.498], [8.303, 10.445, 13.634], [3.926, 6.872, 12.086], [7.8, 2.834, 0.352], [1.711, 1.068, 8.161], [4.442, 13.33, 3.419], [7.44, 2.986, 6.776], [7.603, 1.653, 10.645], [6.183, 9.859, 2.567], [1.09, 5.637, 8.76], [8.293, 9.618, 9.928], [5.226, 0.044, 7.024], [2.358, 12.424, 13.95], [13.44, 2.926, 10.189], [4.111, 10.84, 6.238], [7.987, 9.596, 6.302], [12.081, 10.965, 13.168]], "Te": [[4.966, 3.044, 3.851], [9.303, 4.155, 3.771], [10.455, 7.549, 11.867], [0.992, 11.705, 10.04], [11.545, 3.757, 7.258], [11.96, 11.166, 5.914], [13.745, 0.174, 12.719], [5.194, 7.617, 8.439], [2.492, 5.271, 5.153], [12.196, 0.934, 4.357], [10.235, 13.85, 0.172], [13.633, 12.184, 2.123], [11.036, 7.543, 4.708], [4.338, 6.531, 1.381], [1.308, 1.253, 2.676], [3.823, 2.561, 14.021], [13.106, 7.737, 0.915], [1.39, 12.596, 5.707], [1.072, 8.964, 6.176], [4.882, 10.484, 11.44], [4.311, 3.9, 9.605], [10.251, 12.739, 11.113], [0.153, 8.162, 11.709], [13.394, 4.401, 2.814], [8.122, 5.607, 9.628], [12.602, 13.891, 8.447], [8.588, 6.934, 1.06], [6.379, 6.404, 4.892], [11.301, 3.739, 13.412], [8.352, 12.955, 7.933], [10.249, 10.327, 2.549], [6.288, 13.388, 13.652], [11.917, 7.723, 8.327], [4.348, 14.243, 10.813], [8.308, 0.319, 3.625], [2.137, 10.023, 2.517]]}}, "structure_relaxed_by_dft": {"cubic_cell_side_angstrom": 14.381, "positions_angstrom": {"Ge": [[2.73, 2.12, 10.216], [9.703, 1.803, 1.499], [1.506, 5.726, 2.85], [13.152, 13.626, 5.838], [12.466, 6.267, 6.575], [8.176, 11.584, 11.244], [2.756, 0.419, 4.778], [12.245, 9.548, 11.277], [10.263, 4.234, 9.61], [9.839, 1.788, 10.052], [2.824, 12.432, 11.837], [5.986, 1.174, 0.479], [11.784, 5.264, 11.314], [2.049, 9.945, 14.264], [6.845, 3.445, 9.078], [3.005, 3.456, 2.083], [11.882, 1.457, 11.923], [8.598, 5.19, 6.26], [6.373, 10.215, 8.242], [10.523, 9.077, 0.11], [0.075, 2.667, 4.951], [5.626, 12.613, 5.597], [3.683, 2.076, 6.561], [11.065, 6.003, 2.661], [9.866, 10.703, 8.436], [12.682, 10.01, 3.748], [9.831, 1.834, 5.555], [13.91, 10.089, 0.341], [0.182, 8.111, 3.336], [3.926, 8.773, 5.768], [0.984, 9.311, 9.559], [4.371, 9.014, 13.334], [0.601, 6.418, 6.658], [7.943, 8.328, 3.684], [13.706, 2.812, 0.368], [6.889, 4.926, 2.4], [5.993, 0.833, 2.905], [0.793, 2.549, 11.818], [8.316, 12.267, 0.782], [13.616, 6.506, 10.179], [8.172, 11.89, 5.366], [4.276, 7.714, 3.08], [11.256, 13.018, 2.509], [3.418, 8.746, 10.11], [2.886, 13.449, 8.318], [6.47, 8.215, 0.37], [10.075, 0.583, 7.867]], "Se": [[0.921, 4.27, 13.452], [8.373, 10.384, 13.527], [3.914, 7.167, 11.86], [7.744, 2.769, 0.349], [1.648, 1.338, 8.206], [4.427, 13.389, 3.521], [7.431, 2.978, 6.77], [7.5, 1.745, 10.583], [5.987, 9.525, 2.47], [1.1, 5.669, 8.904], [8.158, 9.419, 9.877], [5.191, 0.119, 7.143], [2.531, 12.345, 14.185], [13.344, 2.813, 10.333], [3.939, 11.16, 6.537], [7.716, 9.611, 6.188], [12.179, 10.949, 13.353]], "Te": [[5.033, 3.039, 3.874], [9.436, 3.976, 3.893], [10.472, 7.497, 12.026], [0.804, 11.908, 10.276], [11.537, 3.893, 7.28], [12.008, 11.306, 6.001], [14.35, 0.464, 13.106], [4.974, 7.807, 8.171], [2.419, 5.104, 5.341], [12.232, 1.124, 4.199], [10.431, 13.887, 0.044], [13.817, 12.072, 2.224], [10.967, 7.576, 4.884], [4.804, 6.031, 0.827], [1.308, 1.361, 2.806], [3.777, 2.291, 14.158], [13.077, 7.611, 1.043], [1.282, 12.782, 5.798], [1.235, 8.941, 6.302], [4.837, 10.773, 11.208], [4.315, 4.115, 9.525], [10.769, 12.026, 10.643], [0.334, 8.08, 11.938], [13.521, 4.435, 3.136], [8.107, 5.695, 9.558], [12.606, 0.044, 8.214], [8.794, 6.836, 1.21], [6.431, 6.353, 4.83], [11.379, 3.774, 13.508], [8.262, 12.94, 7.935], [10.248, 10.463, 2.61], [6.377, 13.339, 13.668], [12.11, 7.943, 8.545], [4.256, 0.1, 10.932], [8.469, 0.196, 3.549], [2.247, 9.756, 2.582]]}}, "run_times": ["melt and quench on a learned NEP in LAMMPS, and an anneal on PET-MAD-S 1.6, 6 runs (100 atoms): 724 to 903 s each on 4 vCPUs (Intel Xeon).", "r²SCAN+rVV10 relaxation in VASP, 6 runs (100 atoms): 601 to 1,890 s each on 16 vCPUs (AMD EPYC, Intel Xeon).", "r²SCAN response to a field in VASP, with no result, 3 runs: 50 to 6,532 s each on 16 vCPUs (AMD EPYC, Intel Xeon).", "r²SCAN+rVV10 elastic constants in VASP, 6 runs (100 atoms): 1,067 to 2,318 s each on 16 vCPUs (AMD EPYC, Intel Xeon).", "HSE06 levels in VASP, 4 runs (100 atoms): 189 to 330 s each on 16 vCPUs (AMD EPYC, Intel Xeon).", "r²SCAN optical spectrum in VASP, 4 runs (100 atoms): 343 to 980 s each on 16 vCPUs (AMD EPYC, Intel Xeon).", "r²SCAN response to a field in VASP (100 atoms): 2,110 s on 16 vCPUs (Intel Xeon).", "r²SCAN+rVV10 force constants in VASP (100 atoms): 682 s on 16 vCPUs (Intel Xeon)."]}